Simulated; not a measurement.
{"formula": "SrCaBr4", "space_group": "P2/m", "property": "relaxed structure and formation energy", "method": {"name": "r²SCAN+rVV10", "program": "dft", "known_error": "On layered crystals in our tests, it missed measured formation enthalpies by 0.08 eV per atom and volumes by 1.9% on average. Its competing phases and elements may have used any of our builds. Put on one zero, their energies agreed within 0.13 meV per atom in nine of ten, but about one magnetic run in fifty ended in another state."}, "notes": ["A learned potential took the relaxation's first steps, and DFT finished it. No distortion of lower symmetry was looked for, except any that an order of spins or orbitals brings, so the crystal may be unstable against one.", "The hull is built from a list of measured and predicted phases of these elements, in the same method. Most of those were relaxed by a learned potential and then loosely by DFT, which in a few left the potential's cell as it was.", "A label such as Br1 counts that element's sites, in the structure's order.", "The formation energy is relative to fcc Sr (ferromagnetic in r²SCAN+rVV10, unlike the real metal; the moments lower that metal by about 8 meV per Sr atom), fcc Ca and solid Br₂.", "The gap of a halide in r²SCAN+rVV10 is typically 25 to 35% too narrow, by our tests."], "values": {"formation_energy_eV_per_atom": -2.326, "energy_above_hull_meV_per_atom": 35, "cohesive_energy_eV_per_atom": 4.01, "band_gap_eV": 4.9, "gap_is_direct": true, "least_direct_gap_eV": 4.9, "density_g_per_cm3": 3.62, "volume_Å3_per_atom": 34.24, "magnetic_order": "none", "dimensions_of_bonding": 2, "is_polar": false, "nearest_neighbours_Å": {"Ca–Br": 2.89, "Sr–Br": 3.03}, "neighbours": {"Sr": "6 Br (4 at 3.03 and 2 at 3.06 Å) [SrBr₆ octahedron, angles 82 to 98°]", "Ca": "6 Br (2 at 2.89 and 4 at 2.93 Å) [CaBr₆ octahedron, angles 83 to 97°]", "Br1": "2 Ca at 2.93 Å and 1 Sr at 3.06 Å", "Br2": "1 Ca at 2.89 Å and 2 Sr at 3.03 Å"}, "lowest_mixture_of_other_formulas": [{"formula": "SrBr2", "space_group": "P4/n", "share_of_atoms": 0.5, "formation_energy_eV_per_atom": -2.424, "structure_is_from": "the Materials Project"}, {"formula": "CaBr2", "space_group": "R-3m", "share_of_atoms": 0.5, "formation_energy_eV_per_atom": -2.298, "structure_is_from": "Alexandria"}], "energy_above_that_mixture_meV_per_atom": 35}, "structure": {"cell": {"a": 6.597, "b": 4.405, "c": 7.657, "beta": 112.59}, "sites": [["Sr", "1a", 0, 0, 0], ["Ca", "1f", 0, 0.5, 0.5], ["Br", "2m", 0.2518, 0, 0.7374], ["Br", "2n", 0.2533, 0.5, 0.265]], "relaxed_in": "r²SCAN+rVV10", "before_relaxation": {"source": "a calculated one from the Alexandria database", "space_group": "P2/m", "cell": {"a": 7.23, "b": 4.457, "c": 7.741, "beta": 111.02}, "sites": [["Sr", "1a", 0, 0, 0], ["Ca", "1f", 0, 0.5, 0.5], ["Br", "2m", 0.2284, 0, 0.7308], ["Br", "2n", 0.2321, 0.5, 0.2585]]}}, "notes_on_the_results": {"notes": ["Through its 6 Br, Sr shares edges with 2 Sr and 4 Ca. Through its 6 Br, Ca shares edges with 4 Sr and 2 Ca.", "The strongest bonds, judged by their lengths, form layers, and the shortest contact between those is Br–Br at 3.81 Å.", "The CaBr₂ in the mixture lies 7 meV per atom below a measured form, which is in space group Pnnm (COD 4031227).", "Another structure of this formula, one built by analogy with a form of SrCaI₄, in space group P2/m too, lies 4 meV per atom above the crystal, which counts as a tie, and has nearly the same volume.", "No moments survive from a start with parallel spins.", "The band gap is direct, at Γ."]}, "run_times": {"relaxation_and_ground_state": ["The learned potential PET-MAD, first guess at the structure, which DFT may not use (6 atoms): 21 s on 4 vCPUs (AMD EPYC).", "r²SCAN+rVV10 single point (6 atoms, 48 k-points, spin-polarised): 8 s on 4 vCPUs (Intel Xeon).", "r²SCAN+rVV10 relaxation (6 atoms, 48 k-points, 6 steps): 14 s on 4 vCPUs (Intel Xeon).", "r²SCAN+rVV10 relaxation (6 atoms, 200 k-points, 2 steps): 7 s on 16 vCPUs (Intel Xeon).", "r²SCAN+rVV10 single point with band energies (6 atoms, 48 k-points, bands at 120 k-points): 4 s on 16 vCPUs (Intel Xeon).", "r²SCAN+rVV10 single point with band energies, 2 runs (6 atoms, 48 k-points): 7 s (bands at 21 k-points) and 12 s (bands at 11 k-points) on 4 vCPUs (Intel Xeon).", "Together these used 7.1 vCPU-minutes."]}}